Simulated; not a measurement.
{"formula": "Sr3ZnTc2O9", "space_group": "P-3m1", "property": "relaxed structure and formation energy", "method": {"name": "r²SCAN", "program": "dft", "known_error": "On oxides and halides in our tests, it missed measured formation enthalpies by 0.07 eV per atom and volumes by 1% on average. Its competing phases and elements may have used any of our builds. Put on one zero, their energies agreed within 0.13 meV per atom in nine of ten, but about one magnetic run in fifty ended in another state."}, "notes": ["A learned potential took the relaxation's first steps, and DFT finished it. No distortion of lower symmetry was looked for, except any that an order of spins or orbitals brings, so the crystal may be unstable against one.", "The hull is built from a list of measured and predicted phases of these elements, in the same method. Most of those were relaxed by a learned potential and then loosely by DFT, which in a few left the potential's cell as it was.", "In our tests the cohesive energies of 22 transition metals missed by 0.4 eV per atom on average, and a compound carries its elements' errors in proportion.", "The density takes Tc's mass number as 98.", "A label such as Sr1 counts that element's sites, in the structure's order.", "The formation energy is relative to fcc Sr (ferromagnetic in r²SCAN, unlike the real metal; the moments lower that metal by about 8 meV per Sr atom), hcp Zn, hcp Tc and O₂ molecules.", "Our list of phases has no other structure of this formula, so none was compared.", "Technetium has no stable isotope, so this crystal is radioactive.", "Its gap is called direct or indirect in the zone of the magnetic cell, which is twice as large as the crystal's primitive cell and folds its bands.", "r²SCAN can choose the wrong magnetic order, or give one to a crystal that really has none."], "caution": "Some of these results are doubtful; see the notes after them.", "structure": {"cell": {"a": 5.583, "c": 6.859}, "sites": [["Sr", "1a", 0, 0, 0], ["Sr", "2d", "1/3", "2/3", 0.3446], ["Zn", "1b", 0, 0, 0.5], ["Tc", "2d", "1/3", "2/3", 0.8324], ["O", "3e", 0.5, 0, 0], ["O", "6i", 0.1715, 0.8285, 0.6749]], "relaxed_in": "r²SCAN", "before_relaxation": {"source": "a calculated one from the Alexandria database", "space_group": "P-3m1", "cell": {"a": 5.64, "c": 6.923}, "sites": [["Sr", "1a", 0, 0, 0], ["Sr", "2d", "1/3", "2/3", 0.3537], ["Zn", "1b", 0, 0, 0.5], ["Tc", "2d", "1/3", "2/3", 0.8396], ["O", "3e", 0.5, 0, 0], ["O", "6i", 0.1718, 0.8282, 0.6763]]}}, "values": {"formation_energy_eV_per_atom": -2.347, "energy_above_hull_meV_per_atom": 3, "cohesive_energy_eV_per_atom": 5.34, "band_gap_eV": 0.12, "gap_is_direct": true, "least_direct_gap_eV": 0.12, "density_g_per_cm3": 5.99, "volume_Å3_per_atom": 12.34, "magnetic_order": "antiferromagnetic", "kind_of_order_is_decided_in_this_method": false, "net_moment_μB_per_formula_unit": 0.0, "dimensions_of_bonding": 3, "is_polar": false, "nearest_neighbours_Å": {"Tc–O": 1.9, "Zn–O": 2.05, "Sr–O": 2.75}, "neighbours": {"Sr1": "12 O (6 at 2.78 and 6 at 2.79 Å) [SrO₁₂ cuboctahedron]", "Sr2": "12 O (3 at 2.75, 6 at 2.79 and 3 at 2.86 Å) [SrO₁₂ cuboctahedron]", "Zn": "6 O at 2.05 Å [ZnO₆ octahedron]", "Tc": "6 O (3 at 1.90 and 3 at 1.98 Å) [TcO₆ octahedron]", "O1": "2 Tc at 1.98 Å (180° apart) and 4 Sr (2 at 2.79 and 2 at 2.86 Å)", "O2": "1 Tc at 1.90 Å, 1 Zn at 2.05 Å (Tc–O–Zn 179°) and 4 Sr (1 at 2.75, 1 at 2.78 and 2 at 2.79 Å)"}, "shortest_distances_of_other_pairs_Å": {"Sr–Tc": 3.35, "Sr–Zn": 3.39, "Sr–Sr": 3.86, "Zn–Tc": 3.95, "Tc–Tc": 3.96}, "lowest_mixture_of_other_formulas": [{"formula": "Sr7Tc4O19", "space_group": "P-1", "share_of_atoms": 0.5, "formation_energy_eV_per_atom": -2.439, "structure_is_by_analogy": true}, {"formula": "SrTcO3", "space_group": "Imma", "share_of_atoms": 0.25, "formation_energy_eV_per_atom": -2.427, "structure_is_from": "the Materials Project"}, {"formula": "ZnO", "space_group": "P6_3mc", "share_of_atoms": 0.133, "formation_energy_eV_per_atom": -1.636, "structure_is_from": "the Materials Project"}, {"formula": "Sr2TcO4", "space_group": "I4/mmm", "share_of_atoms": 0.117, "formation_energy_eV_per_atom": -2.622, "structure_is_from": "the Materials Project"}], "energy_above_that_mixture_meV_per_atom": 3}, "notes_on_the_results": {"notes": ["Through its 12 O, Sr1 shares faces with 6 Sr, 2 Zn and 6 Tc, and corners with 12 Sr. Through its 12 O, Sr2 shares faces with 6 Sr, 3 Zn and 5 Tc, and corners with 12 Sr. Through its 6 O, Zn shares faces with 8 Sr, and corners with 6 Tc. Through its 6 O, Tc shares faces with 8 Sr, and corners with 3 Zn and 3 Tc (Tc–O–Tc 180°).", "The relaxed crystal is itself among the listed phases, one from Alexandria.", "The magnetic order is in doubt, since the runs that ranked the orders may have filled the orbitals differently.", "In its magnetic order, a distortion strains the crystal by up to 1.8% and shifts atoms by up to 0.03 Å, which is averaged out in the structure that is given. Before that averaging, Tc has 6 O at 1.87 to 2.00 Å.", "Without a U, the gap in r²SCAN of a compound with moments on an open d shell can be several times too narrow."]}, "run_times": {"relaxation_and_ground_state": ["The learned potential PET-MAD, first guess at the structure, which DFT may not use (15 atoms): 13 s on 4 vCPUs (AMD EPYC).", "r²SCAN single point, 7 runs (15 atoms): from 15 s to 38 s (both of those: 4×4×4 k-mesh, spin-polarised) on 4 vCPUs (Intel Xeon), summing to 2.8 min.", "r²SCAN single point, 10 runs: from 10 s (30 atoms, 72 k-points, light settings) to 42 s (30 atoms, 240 k-points, spin-polarised) on 16 vCPUs (Intel Xeon), summing to 3.4 min.", "r²SCAN relaxation, 10 runs (spin-polarised): from 16 s (15 atoms, 288 k-points, 2 steps) to 1.9 min (30 atoms, 120 k-points, 8 steps) on 16 vCPUs (Intel Xeon), summing to 6.4 min.", "r²SCAN single point with band energies, 3 runs (30 atoms, 120 k-points, spin-polarised): from 45 s (bands at 55 k-points) to 78 s (bands at 111 k-points) on 16 vCPUs (Intel Xeon), summing to 2.9 min.", "Together these used 3.6 vCPU-hours."]}}